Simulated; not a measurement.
{"formula": "ZnV3O(PO4)3", "space_group": "P2_1", "property": "refractive index and optical absorption", "method": {"name": "r²SCAN+U by independent particles, moved to HSE06's gap, without excitons, local fields, phonons or spin–orbit coupling", "program": "dft", "known_error": "We have no test on magnets, and in our tests on 54 other crystals with direct gaps over 1.2 eV, it missed the refractive index measured below the gap by 3% on average."}, "notes": ["HSE06 can hold up moments and open a false gap in a compound that is really a metal, as many with one d electron or a mixed valence are.", "The onsets share the error of HSE06's gap. In our tests on seven magnetic oxides of Ti or V, HSE06's gap was 0.9 to 2.2 eV wider than the measured one.", "Coordinates of k are in the reciprocal axes of the conventional cell.", "The remaining notes are on the crystal's structure and ground state.", "In our tests on oxides, the gap in r²SCAN with a U missed measured ones by 0.5 eV on average, and was about as often too wide as too narrow.", "r²SCAN+U can choose the wrong magnetic order, or give one to a crystal that really has none.", "With a U, an order of the d orbitals can distort a crystal far more than it really does."], "caution": "Some of these results are doubtful; see the notes after them.", "structure": {"cell": {"a": 7.328, "b": 6.245, "c": 10.702, "beta": 100.54}, "sites": [["Zn", "2a", 0.1127, 0, 0.1366], ["V", "2a", 0.1361, 0.0035, 0.7988], ["V", "2a", 0.2722, 0.5051, 0.4485], ["V", "2a", 0.4994, 0.2559, 0.0004], ["P", "2a", 0.1946, 0.5052, 0.1253], ["P", "2a", 0.2233, 0.5042, 0.7697], ["P", "2a", 0.2756, 0.0045, 0.5202], ["O", "2a", 0.0041, 0.0005, 0.9562], ["O", "2a", 0.0954, 0.6903, 0.7972], ["O", "2a", 0.0972, 0.3173, 0.7982], ["O", "2a", 0.1536, 0.508, 0.2595], ["O", "2a", 0.1576, 0.0048, 0.624], ["O", "2a", 0.2269, 0.2021, 0.4357], ["O", "2a", 0.2266, 0.8081, 0.4349], ["O", "2a", 0.2764, 0.5046, 0.6416], ["O", "2a", 0.2893, 0.7181, 0.1004], ["O", "2a", 0.2931, 0.2944, 0.1027], ["O", "2a", 0.373, 0.0087, 0.9107], ["O", "2a", 0.3976, 0.5054, 0.8772], ["O", "2a", 0.4828, 0.0047, 0.5825]], "relaxed_in": "r²SCAN+U (U = 1 eV on V)", "starting_structure": "a calculated one from the Materials Project"}, "values": {"refractive_index_at_long_wavelengths": 1.83, "electronic_permittivity": 3.34, "refractive_index_at_589_nm": 1.94, "refractive_index_at_589_nm_by_polarisation": {"at 28° from c": 1.82, "at 39° from a": 1.96, "along b": 2.03}, "birefringence_at_long_wavelengths": 0.094, "birefringence_at_589_nm": 0.214, "abbe_number": null, "onset_of_direct_absorption_at_1_per_μm_eV": 2.32, "onset_above_band_gap_eV": 0.0, "onset_of_direct_absorption_at_10_per_μm_eV": 2.78, "direct_absorption_at_589_nm_per_μm": 0, "efficiency_of_an_ideal_solar_cell_0.5_μm_thick_by_direct_absorption_percent": 15.6}, "ground_state": {"method": "r²SCAN+U", "program": "dft", "energy_above_hull_meV_per_atom": 68, "magnetic_order": "ferromagnetic", "kind_of_order_is_decided_in_this_method": false}, "notes_on_the_results": {"notes": ["Every transition is moved up by 1.46 eV, which makes the least direct gap 2.32 eV, as in HSE06. That is also its band gap.", "The transition across r²SCAN+U's least direct gap, at the zone-boundary point k = (0.5, 0, −0.5), is weak: its Kane energy 2|p|²/m is 0.05 eV, as a mean over polarisations. No transition at that point up to 3.0 eV higher has a mean Kane energy of 1 eV.", "Some polarisation reaches 1 per μm at 2.32 eV, and at 2.96 eV all of them do, a spread of 0.65 eV. The first polarisation lies along b and the last at 13° from c, 90° apart. In between, the strongest absorption falls back to 2.0 per μm, at 2.94 eV.", "Up to 9 eV, the mean ε₂, smoothed by 0.1 eV, has peaks of 1.0 at 2.8 eV, 1.3 at 5.3 eV and 2.8 at 8.6 eV.", "The mean index rises by 0.0376 from 656 to 486 nm, for an Abbe number of 25.0, which doesn't count, since the crystal absorbs at or near those wavelengths.", "Sunlight (AM1.5G) offers 8.7 mA/cm² above the band gap of 2.32 eV, of which a film 500 nm thick on a mirror, with no reflection at its front, absorbs 8.4. With only the radiative loss of a perfect absorber with that gap, a film's efficiency would be 15.6%. That is as uncertain as the absorption near the edge.", "The shift exceeds the gap that it corrects, so the strength of the absorption near the edge is uncertain. Where that absorption is strong, the index is uncertain too, even at long wavelengths. In a magnet one shift for all transitions is crude, and those within an ion's own shell, which colour many such crystals, are missing.", "The remaining notes are on the crystal's structure and ground state.", "The crystal's relaxation began in space group P2_1/m with 40 atoms in the primitive cell, and didn't keep that symmetry.", "The magnetic order is undecided, since the lowest states are too close to rank with confidence.", "The gap depends on the order: in r²SCAN+U and on the same k-points, another state, with opposed spins and no net moment, has a gap that is 0.05 eV wider."]}, "run_times": {"this_property": ["HSE06 single point with band energies (40 atoms, 18 k-points, bands at 6 k-points, spin-polarised): 3.4 min on 16 vCPUs (AMD EPYC).", "r²SCAN+U single point with independent-particle optics (40 atoms, 80 k-points, 289 bands, k·p interpolation between the k-points, spin-polarised): 3.4 min on 16 vCPUs (AMD EPYC).", "r²SCAN+U single point with independent-particle optics (40 atoms, 80 k-points, 1 k-point for the optics, 80 empty bands, spin-polarised): 4.4 min on 16 vCPUs (AMD EPYC).", "Together these used 3.0 vCPU-hours."]}}